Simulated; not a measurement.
{"formula": "Mg17CuAl11", "space_group": "Cm", "property": "orbital make-up of the electronic states", "method": {"name": "r²SCAN, with Löwdin's projections of the states", "program": "our DFT code", "known_error": "In our tests on 61 crystals, our DFT code and VASP agreed within 0.05 eV on a centre and 1 point on a share nine times in ten, but another choice of orbitals often changes a share by 10 to 60% of itself, and typically moves a centre by 0.1 eV, or by 0.3 for an early metal's d and 0.7 for a metal's p."}, "notes": ["Our DFT code projects the states on free atoms' orbitals, made orthogonal by Löwdin's method, and our own script averages over energy, so counts and shares are approximate.", "A shell's centre is the mean energy of the middle 80% of its filled states, over all its element's atoms, and its marks are the means around their 10% and 90% points. Its count includes its share of the bonds, so a formally empty shell has one too.", "Energies are from the Fermi level, and states are counted down to −12 eV, or −17 for Al 3p. A shell may have gaps between its marks, so its centre is a mean and needn't be a level. Weight in a distant band can pull a mark far out, and the centre too.", "Densities of states are of both spins, and are converged to about 5%, except beside narrow peaks and in dips. Those at the Fermi level are averaged over about 0.1 eV, so beside a steep edge they take in its tail."], "caution": "Some of these results are doubtful; see the notes after them.", "values": {"filled_shells": {"Cu 3d": {"electrons_per_atom": 9.8, "centre_eV": -3.45, "lower_mark_eV": -4.0, "upper_mark_eV": -2.8}, "Al 3p": {"electrons_per_atom": 3.1, "centre_eV": -3.19, "lower_mark_eV": -6.4, "upper_mark_eV": -0.8}}, "states_at_the_fermi_level_per_eV_per_atom": 0.31, "mean_states_per_eV_per_atom_in_ranges_from_the_fermi_level": {"−1.5 to 0 eV": 0.34, "−0.3 to 0 eV": 0.33, "0 to 0.3 eV": 0.33, "0 to 1.5 eV": 0.4}, "shares_at_the_fermi_level_percent": {"Al 3p": 36, "Cu 3d": 1, "the rest": 63}, "states_at_the_fermi_level_per_eV_per_atom_of_its_element": {"Cu 3d": 0.07, "Al 3p": 0.3}}, "structure": {"cell": {"a": 10.402, "b": 14.722, "c": 9.001, "beta": 125.31}, "sites": [["Mg", "2a", 0, 0, 0], ["Mg", "2a", 0.0003, 0, 0.6505], ["Mg", "2a", 0.3163, 0, 0.7077], ["Mg", "2a", 0.3509, 0, 0.343], ["Mg", "2a", 0.6117, 0, 0.2806], ["Mg", "4b", 0.0175, 0.3014, 0.3128], ["Mg", "4b", 0.0439, 0.3588, 0.997], ["Mg", "4b", 0.1993, 0.1988, 0.6809], ["Mg", "4b", 0.3289, 0.3296, 0.0003], ["Mg", "4b", 0.3423, 0.3451, 0.3879], ["Mg", "4b", 0.443, 0.158, 0.5978], ["Cu", "2a", 0.8217, 0, 0.177], ["Al", "2a", 0.6417, 0, 0.8333], ["Al", "4b", 0.0869, 0.0904, 0.3583], ["Al", "4b", 0.1848, 0.1827, 0.184], ["Al", "4b", 0.2252, 0.4083, 0.6313], ["Al", "4b", 0.2767, 0.0903, 0.9965], ["Al", "4b", 0.4976, 0.3176, 0.8112]], "relaxed_in": "r²SCAN", "starting_structure": "a calculated one from the Alexandria database"}, "ground_state": {"method": "r²SCAN", "program": "our DFT code", "energy_above_hull_meV_per_atom": 13, "magnetic_order": "none"}, "notes_on_the_results": {"notes": ["Within 1.5 eV of the Fermi level the density of states, per eV and atom and averaged over about 0.1 eV, is highest (0.46) at +0.60 eV. Within 1.5 eV of the Fermi level it is lowest (0.24) at −0.35 eV.", "The rest of the states lies in shells that aren't named, such as most elements' outer s, or in no orbital, as between the atoms. At the Fermi level it is so large that the named shells are a poor description. Most metals' empty p shells aren't projected on, so their neighbours' counts and shares take in part of that weight."]}, "run_times": {"this_property": ["Our DFT code, r²SCAN single point with density of states (29 atoms, 5×5×5 k-mesh, 9×9×9 k-mesh for the density of states): 3.6 min on 16 vCPUs (AMD EPYC)."]}}